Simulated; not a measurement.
{"formula": "NaCuOsO5", "space_group": "C2/c", "property": "band gap", "method": {"name": "HSE06, without phonons or spin–orbit coupling, but for the values that name the coupling", "program": "dft", "known_error": "In our one test on a compound with trivalent Cu, Ag or Au, the mixed-valent AgO, HSE06's gap was a few tenths of an eV narrower than the measured one, though it often overstates other metals' gaps between d levels."}, "notes": ["In our tests on eight semiconductors of Ru or Ir, HSE06's gaps were 0.3 eV wider than measured on average, and r²SCAN's were the nearer in six.", "If this gap lies between the filled and the empty d levels of Os and Cu, HSE06 may overstate it, since in pyrite it sets such levels over 1 eV farther apart than GW does (Zhang and Jiang, 2021, Front. Chem. 9, 747972).", "The change that spin–orbit coupling makes to the gap is from HSE06 made self-consistent with it.", "Coordinates of k are in the reciprocal axes of the conventional cell.", "The remaining notes are on the crystal's structure and ground state.", "r²SCAN binds monovalent Cu in oxides too weakly against divalent Cu and the metal, by about 0.1 eV for each Cu atom in our test against measurement. So it makes Cu₂O unstable against CuO and Cu, though the real one is stable.", "r²SCAN puts Cu's and Ag's filled d levels too high, so such a compound's gap is typically 0.8 to 1.5 eV too narrow, and can close."], "caution": "Some of these results are doubtful; see the notes after them.", "values": {"band_gap_eV": 0.44, "gap_type": "direct", "valence_top_at": "Γ", "conduction_bottom_at": "Γ", "least_direct_gap_eV": 0.44, "band_gap_with_spin_orbit_eV": 0.23, "least_direct_gap_with_spin_orbit_eV": 0.23}, "structure": {"cell": {"a": 6.534, "b": 9.194, "c": 7.233, "beta": 113.17}, "sites": [["Na", "4e", 0, 0.3362, 0.25], ["Cu", "4e", 0, 0.6909, 0.25], ["Os", "4a", 0, 0, 0], ["O", "4e", 0, 0.0717, 0.25], ["O", "8f", 0.107, 0.1789, 0.6106], ["O", "8f", 0.2131, 0.4378, 0.9294]], "relaxed_in": "r²SCAN", "starting_structure": "a calculated one from the Alexandria database"}, "ground_state": {"method": "r²SCAN", "program": "dft", "energy_above_hull_meV_per_atom": 72, "band_gap_eV": 0.0, "band_gap_with_spin_orbit_eV": 0.0, "magnetic_order": "none"}, "notes_on_the_results": {"notes": ["The conduction bands are as low at the zone-boundary point k = (0.5, 0.5, 0), to within 0.01 eV.", "In so narrow a gap the coupling may have inverted the bands, which this calculation doesn't check.", "In hindsight, the test on AgO probably shows no error of HSE06's."]}, "run_times": {"this_property": ["HSE06 single point with band energies, 4 runs (16 atoms): from 38 s (48 k-points, bands at 4 k-points) to 57 s (84 k-points, bands at 5 k-points) on 16 vCPUs (Intel Xeon), summing to 3.0 min.", "HSE06 single point, 2 runs (16 atoms): 38 s (48 k-points) and 55 s (84 k-points) on 16 vCPUs (Intel Xeon).", "HSE06+SOC single point with band energies, 3 runs (16 atoms, 48 k-points): from 2.6 min (bands at 3 k-points) to 4.0 min (bands at 5 k-points) on 32 vCPUs (Intel Xeon), summing to 10 min.", "Together these used 6.7 vCPU-hours."]}}